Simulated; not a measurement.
{"formula": "TmZn", "space_group": "Pm-3m", "property": "the elastic constants, and the bulk, shear and Young's moduli, in a hybrid", "method": {"name": "small strains in a hybrid, starting from the crystal as relaxed in B3LYP", "program": "dft", "run_in": "B3LYP", "as_run": ["The DFT code strained the relaxed crystal in B3LYP. Its stresses are corrected for a coarse k-mesh by runs of r²SCAN. r²SCAN has next to no gap there, so that correction is rough. With unscreened exchange a metal's shear constants may be further off."], "in_general": "The crystal is strained slightly along each independent direction, in the hybrid that relaxed it and its own magnetic order. Each cell's atoms are relaxed on a coarse k-mesh, and r²SCAN's change of stress on a fine one corrects for that, except in a magnetic or correlated insulator, or where a strain nearly closes r²SCAN's gap. The moduli are Hill's means at 0 K. The DFT code relaxes the crystal and each strained cell's atoms, and gives the stresses. Our own scripts combine them and fit the constants.", "caveats": ["Our PAW files hold the 4f electrons of Tm in the core, as those of a trivalent ion, so its 4f moments and levels are left out unless a method treats that shell by name."]}, "caution": "Some of these results are doubtful; see the notes after them.", "structure": {"cell": {"a": 3.551}, "sites": [["Tm", "1a", 0, 0, 0], ["Zn", "1b", 0.5, 0.5, 0.5]], "relaxed_in": "B3LYP", "starting_structure": "a measured one from the Crystallography Open Database"}, "values": {"bulk_modulus_in_GPa": 65, "shear_modulus_in_GPa": 37, "Young's_modulus_in_GPa": 94}, "notes_on_the_results": {"notes": ["The DFT code strained the relaxed crystal in B3LYP. Its stresses are corrected for a coarse k-mesh by runs of r²SCAN. r²SCAN has next to no gap there, so that correction is rough. With unscreened exchange a metal's shear constants may be further off.", "Elastic constants in GPa (atoms relaxed under strains of about 2%): C₁₁ = 98.2, C₁₂ = 48.1, C₄₄ = 49.0.", "A polycrystal, by Hill's mean: bulk modulus 64.8 GPa, shear modulus 37.4 GPa, Young's modulus 94.1 GPa, Poisson's ratio 0.26.", "With 1,372 k-points on the coarse mesh in place of 1,331, the bulk and shear moduli are 64.5 and 37.5 GPa, and single strains' stiffnesses move by up to 1%.", "Held at the hybrid's lattice and not its own, and with its atoms relaxed, r²SCAN gives a bulk modulus of 58.2 GPa and a shear modulus of 37.7 GPa."], "on_the_method": {"caveats": ["With 1,372 k-points on the coarse mesh in place of 1,331, the bulk and shear moduli are 64.5 and 37.5 GPa, and single strains' stiffnesses move by up to 1%."]}}, "run_times": {"this_calculation": ["r²SCAN relaxation in a fixed cell for the elastic constants (2 atoms, 23×23×23 k-mesh, 1 step): 6 s on 4 vCPUs (AMD EPYC).", "r²SCAN relaxation in a fixed cell for the elastic constants, 2 runs (2 atoms, 23×23×23 k-mesh, 1 step): 9 to 14 s each on 16 vCPUs (AMD EPYC).", "B3LYP relaxation in a fixed cell for the elastic constants, 2 runs (2 atoms, 11×11×11 k-mesh, 1 step): 56 to 74 s each on 16 vCPUs (AMD EPYC).", "r²SCAN single point for the elastic constants, 6 runs (2 atoms): from 3 s (11×11×11 k-mesh) to 20 s (23×23×23 k-mesh) on 4 vCPUs, summing to 54 s.", "B3LYP single point for the elastic constants, 2 runs (2 atoms, 1,372 k-points): 80 s to 3.1 min each on 16 vCPUs.", "Together these used 1.9 vCPU-hours."]}}